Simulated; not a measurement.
{"formula": "BiSeI", "space_group": "Pnma", "property": "the gap and the moments in a hybrid functional", "method": {"name": "a hybrid functional, starting from the crystal as relaxed in r²SCAN+rVV10", "program": "dft", "settings": {"hybrid": "r2SCANh"}, "run_in": "r²SCANh", "as_run": ["The DFT code calculated the crystal as relaxed in r²SCAN+rVV10, with no atom moved, in r²SCANh, which has 10% exact exchange at every range, with the rest of exchange and correlation from r²SCAN."], "in_general": "Bands and any moments are made self-consistent in the hybrid from the ground state's magnetic order, with atoms held and without spin–orbit coupling. The less a crystal screens, the more exact exchange it needs. In our tests against 125 nonmagnetic solids' measured gaps, HSE06 was mostly nearer where PBE0 gave under 5 eV, which averaged 0.5 too wide. PBE0 was nearer above. Beyond 6.5 eV both fell short. The DFT code gives the levels and the moments, and our own scripts find the band edges among them.", "caveats": ["Spin–orbit coupling, which is left out, may narrow this gap. In our tests on 266 insulators with bismuth, pooled over methods from PBE and r²SCAN to hybrids and G₀W₀, it took 0.45 eV off the gap in the median, and up to 1.7."]}, "notes": ["The DFT code calculated the crystal as relaxed in r²SCAN+rVV10, with no atom moved, in r²SCANh, which has 10% exact exchange at every range, with the rest of exchange and correlation from r²SCAN."], "values": {"band_gap_by_r²SCANh_in_eV": 2.29}, "structure": {"cell": {"a": 8.795, "b": 4.226, "c": 10.663}, "sites": [["Bi", "4c", 0.1256, 0.25, 0.1285], ["Se", "4c", 0.3313, 0.25, 0.4511], ["I", "4c", 0.0152, 0.25, 0.6735]], "relaxed_in": "r²SCAN+rVV10", "starting_structure": "a measured one from the Crystallography Open Database"}, "notes_on_the_results": {"notes": ["Band gap (r²SCANh): 2.29 eV, indirect, from a point near k = (0.01, 0, 0.42) to a point near k = (0.3, 0.01, 0.38). At their nearest, the two edges' k-points lie 0.21 Å⁻¹ apart. The least direct gap is 2.32 eV, at a point near k = (0.28, 0, 0.36). Spin–orbit coupling, which is left out, may narrow this gap. In our tests on 266 insulators with bismuth, pooled over methods from PBE and r²SCAN to hybrids and G₀W₀, it took 0.45 eV off the gap in the median, and up to 1.7. r²SCAN+rVV10's own gap is 1.81 eV, and its least direct gap is 1.84 eV. Here k is in the reciprocal axes of the conventional cell."]}, "run_times": {"this_calculation": ["r²SCANh single point with band energies (12 atoms, 32 k-points, bands at 4 k-points): 40 s on 16 vCPUs (AMD EPYC)."]}}